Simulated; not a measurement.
{"subject": "Segregation of C in place of Si to the (101) twin boundary of NiSi (MnP type)", "series": ["Guests in place of Si at the (101) twin boundary of NiSi (MnP type), in which the guest changes", "C in place of Si at the grain boundaries of NiSi (MnP type), in which the boundary changes"], "method": "Plane-wave PAW r²SCAN, at a cutoff of 480 eV, with no spin–orbit coupling, zero-point energy or entropy. The periodic cell has 224 sites and one guest for every 1.01 nm² of the boundary, 10.1 Å from its images. Its size is fixed, and its second boundary, whose atoms are held, is 13.3 Å away. The learned potential PET-MAD proposed forms at the boundary from 50 starts. r²SCAN relaxed 10 of those forms, mostly the likeliest to be lowest. The perfect crystal, in a cell of 96 sites, was searched likewise. Throughout, the perfect crystal included, the guest replaces one Si atom. It may prefer another sort of site, which isn't compared here. The boundary has more symmetry than the whole cell, so some of the forms that were relaxed may be near copies. Only the lowest of any that match is listed. A guest beside a vacancy wasn't tried, and a large one may lie lower there. Relaxations ran to 0.015 eV/Å, looser than the program's default, on 4 k-points with a Gaussian smearing of 0.25 eV. Each energy is a single point on 21 k-points, at a smearing of 0.15 eV, with a search for lower electronic states, extrapolated to no smearing. In those the program solves a few k-points and interpolates to the rest, which isn't its default, and the search's trials take a coarser mesh. The other cells' meshes are about as dense. The other methods are such single points on r²SCAN's lowest structures, scaled to their own volume of NiSi: PBEsol (390 eV, lengths × 0.9978) and RPBE (390 eV, lengths × 1.0162). Neighbours are an element's atoms up to 1.25 times as far as its nearest. A segregation energy is a form's energy less that of the guest's lowest form in the perfect crystal, so a negative one means that the boundary binds it. Whether the guest would dissolve or precipitate isn't tested.", "known_errors": "In our tests on 6 cases in conducting compounds, twice the area moved the lowest segregation energy by 0.03 eV on average (3% of the mean size, and at most 0.05 eV), and the change in the work of separation by 0.02 eV on average (2% of the mean size, and at most 0.03 eV). Harder searches on other potentials found a form over 0.05 eV lower, in the bulk or at the boundary, in 1 of 20 random cases, and on the faces in 1 of 20. The wider cells were of NiAl, RuAl and TiN, the searches were in those, ZrN and TaN, and neither had a silicide or an antisite.", "lab_check": "Too few measurements could be compared to pass or fail our segregation energies in conducting compounds. Against the only one, a loosely measured free energy in NiAl, r²SCAN bound the guest too strongly, by 438% of the measured size.", "clean_boundary": {"method": "r²SCAN", "crystal": "MnP type", "disorientation_deg": 85.01, "energy_J_m2": 0.573, "excess_volume_A": 0.15, "work_of_separation_J_m2": 3.5, "roomiest_hole_radius_A": 2.06, "roomiest_hole_radius_in_the_bulk_A": 1.93, "repeat_in_coincidence_cells": 2, "found_by": "A search of 978 trials on interatomic potentials, ranked by the learned PET-MAD, varied the grains' slide, the boundary's number of atoms and its repeat, at the crystal's composition. r²SCAN relaxed the lowest candidates, and this is the lowest of those that ended soundly, or the simplest that ties with it."}, "in_the_perfect_crystal": [{"form": "in place of Si", "r²SCAN": {"site_without_the_guest": {"neighbours": "6 Ni at a mean 2.34 Å and 4 Si at a mean 2.91 Å", "Voronoi_volume_A3": 12.3}, "guest_off_that_site_A": 0.32, "guest_to_neighbours_A": {"Ni": [1.93, 2.04, 2.04, 2.1, 2.1]}, "guest_Voronoi_volume_A3": 10.2, "largest_move_of_the_host_A": 0.37, "guest_Bader_charge_e": -0.76}}], "at_the_boundary": [{"form": "off its site, on the plane, with one Si site left empty 2.7 Å away", "r²SCAN": {"site_without_the_guest": {"neighbours": "5 Ni at a mean 2.34 Å and 5 Si at a mean 2.83 Å", "Voronoi_volume_A3": 13.4}, "guest_off_that_site_A": 2.73, "guest_to_neighbours_A": {"Ni": [1.99, 2.04, 2.05, 2.13, 2.41], "Si": [2.02, 2.07]}, "guest_Voronoi_volume_A3": 9.0, "largest_move_of_the_host_A": 0.23, "guest_Bader_charge_e": -1.52, "segregation_energy_eV": -0.46}}, {"form": "in place of Si, 0.2 Å from the plane (the roomiest site)", "r²SCAN": {"site_without_the_guest": {"neighbours": "5 Ni at a mean 2.33 Å and 5 Si at a mean 2.96 Å", "Voronoi_volume_A3": 13.5}, "guest_off_that_site_A": 1.48, "guest_to_neighbours_A": {"Ni": [1.92, 1.98, 1.98, 1.99, 1.99]}, "guest_Voronoi_volume_A3": 10.4, "largest_move_of_the_host_A": 0.71, "guest_Bader_charge_e": -0.76, "segregation_energy_eV": -0.35}}, {"form": "in place of Si, 3.3 Å from the plane (the tightest site)", "r²SCAN": {"site_without_the_guest": {"neighbours": "6 Ni at a mean 2.31 Å and 6 Si at a mean 3.03 Å", "Voronoi_volume_A3": 12.0}, "guest_off_that_site_A": 0.37, "guest_to_neighbours_A": {"Ni": [1.96, 2.01, 2.01, 2.07, 2.07]}, "guest_Voronoi_volume_A3": 10.1, "largest_move_of_the_host_A": 0.27, "guest_Bader_charge_e": -0.78, "segregation_energy_eV": -0.35}}, {"form": "in place of Si, 2.6 Å from the plane", "r²SCAN": {"site_without_the_guest": {"neighbours": "6 Ni at a mean 2.32 Å and 5 Si at a mean 2.94 Å", "Voronoi_volume_A3": 12.1}, "guest_to_neighbours_A": {"Ni": [1.93, 2.05, 2.07, 2.07, 2.09]}, "guest_Voronoi_volume_A3": 10.0, "largest_move_of_the_host_A": 0.35, "guest_Bader_charge_e": -0.78, "segregation_energy_eV": -0.21}}], "lowest_form": {"segregation_energy_eV": {"r²SCAN": -0.46, "PBEsol": -0.29, "RPBE": -0.42}, "agreement": "The methods agree on the sign. In r²SCAN, PBEsol and RPBE the boundary binds the guest. They span 0.17 eV, or 37% of the largest."}, "cohesion": {"method": "The cell is parted at the weakest cut that was found for the clean boundary (others may be as weak) by 13 Å of vacuum, with a dipole correction, and relaxed. The change in the work of separation is the guest's energy on the faces less that in its lowest form at the boundary (Rice and Wang's measure), so a positive one strengthens it and a negative one embrittles it. This is ideal brittle parting, with no plasticity, and it matters only as far as the guest gathers there. r²SCAN relaxed 5 of the potential's forms on the faces.", "lab_check": "Too few measurements could be compared to pass or fail our changes to cohesion in conducting compounds. r²SCAN had the right sign for 0 of 2 guests that mechanical tests find to strengthen NiAl's boundaries, or for 2 of 2 with the guest left where the cut finds it. No other compound was checked.", "doubts": ["Some of these results are doubtful; see the notes after them."], "with_the_guest_in_its_lowest_form_on_or_just_under_either_face": {"form": "in place of Si, 0.4 Å beneath the outermost plane of a face that ends in Ni and Si, though open to the vacuum", "r²SCAN": {"site_without_the_guest": {"neighbours": "5 Ni at a mean 2.30 Å"}, "guest_off_that_site_A": 0.4, "guest_to_neighbours_A": {"Ni": [1.92, 1.92, 1.94, 1.94, 1.97]}, "largest_move_of_the_host_A": 0.52, "guest_Bader_charge_e": -0.9, "change_in_work_function_eV": 0.01, "segregation_energy_eV": -1.41}, "change_in_work_of_separation_eV_per_guest": {"r²SCAN": -0.95, "PBEsol": -1.21, "RPBE": -1.01}}, "with_the_guest_left_where_that_cut_finds_it": {"form": "0.3 Å beneath the outermost plane of a face that ends in Ni and Si, though open to the vacuum, with one Si site left empty on the other face", "r²SCAN": {"site_without_the_guest": {"neighbours": "4 Ni at a mean 2.31 Å and 3 Si at a mean 2.82 Å"}, "guest_to_neighbours_A": {"Si": [1.84, 1.85], "Ni": [2.07, 2.15, 2.15]}, "largest_move_of_the_host_A": 1.19, "guest_Bader_charge_e": -1.97, "change_in_work_function_eV": -0.24, "segregation_energy_eV": -0.95}}, "notes_on_the_results": {"doubts": ["So its faces are metastable, and the value of a guest that disturbs them is unsure by up to about 1.3 eV."]}}, "structure": {"about": "The lowest form at the boundary, relaxed in r²SCAN, in Å, from the guest outwards. The boundary is normal to z.", "cell": [[6.689, 7.559, 0.0], [-6.689, 7.559, 0.0], [0.0, 0.0, 26.658]], "atoms": "C 0.00 0.00 0.00; Ni 1.81 0.68 0.45; Si -0.13 -2.02 -0.05; Ni -0.14 -0.77 1.89; Ni -1.91 0.64 0.40; Si -0.04 2.06 0.14; Ni 1.22 -0.83 -1.53; Ni -1.60 -0.80 -1.61; Si -1.77 1.56 -1.79; Si 1.56 0.73 2.68; Si -1.81 0.75 2.68; Si 3.14 -1.16 -0.26; Si 1.55 -2.38 1.95; Si -0.12 -1.08 -3.30; Si -1.82 -2.37 1.96; Ni 1.81 -3.13 -0.23; Ni -0.17 3.21 -1.75; Si -3.46 -1.18 -0.23; Ni 1.39 2.90 1.78; Ni -2.09 -3.07 -0.23; Ni -1.63 2.89 1.75; Ni 3.22 -0.80 1.99; Ni -3.47 -0.77 1.98; Si 3.19 2.61 0.35; Si 1.50 -3.00 -2.46; Si -0.08 2.01 -3.69; Ni -0.13 0.42 4.22; Si -0.13 2.62 3.40; Si -1.81 -3.01 -2.48; Si -3.44 2.56 0.37; Ni 1.51 0.43 -4.03; Si -0.14 -1.84 3.94; Ni -1.82 0.46 -3.94; Si 3.08 -0.98 -3.08; Ni 4.55 0.68 0.42; Si -3.45 -1.06 -3.11; Ni 1.77 4.43 -0.28; Ni -0.17 -4.50 -1.68; Ni 3.22 3.11 -1.83; Ni -4.88 0.66 0.42; Ni -2.14 4.49 -0.25; Ni -3.50 3.06 -1.83; Ni 1.43 -4.69 1.78; Ni -0.14 -3.31 -4.04; Ni 4.95 -0.84 -1.63; Ni -1.71 -4.67 1.78; Si 3.15 1.98 -3.75; Si 3.20 2.67 3.28; Si 4.79 1.47 -1.75; Ni 3.21 0.46 4.23; Si 1.54 4.55 -2.52; Si 3.22 -1.83 3.97; Si -3.46 2.67 3.26; Ni -3.48 0.46 4.22; Si -3.50 2.02 -3.81; Si -1.87 4.59 -2.51; Ni 1.55 -3.40 4.11; Ni -5.25 -0.84 -1.62; Si -3.48 -1.82 3.96; Si 4.87 0.73 2.66; Ni -0.17 -1.07 -5.50; Ni -1.82 -3.40 4.12; Si -5.17 1.48 -1.74; Si -0.16 -5.68 0.29; Si -0.16 5.69 -0.18; Si 1.53 5.23 1.88; Si -1.78 5.20 1.91; Si -5.15 0.72 2.66; Ni 1.53 -1.18 5.55; Ni -0.16 4.27 -4.05; Ni -1.81 -1.17 5.54; Si -0.14 -4.92 3.38; Ni 1.54 4.18 4.10; Ni 3.15 -3.24 -4.04; Si 1.54 1.09 5.78; Ni -1.80 4.17 4.11; Si -1.81 1.09 5.76; Ni 1.52 2.64 -5.39; Ni -0.14 2.68 5.63; Ni -1.80 2.64 -5.36; Ni -3.47 -3.26 -4.06; Ni 4.85 0.42 -3.94; Ni 3.19 -1.08 -5.42; Si 1.51 -2.65 -5.62; Si 1.53 0.43 -6.25; Si -1.82 -2.66 -5.61; Si -1.83 0.46 -6.21; Ni -5.15 0.44 -3.94; Ni -3.49 -1.07 -5.42; Si -0.16 -5.58 -3.73; Si -0.13 5.75 3.90; Ni 3.20 2.68 5.59; Ni -0.15 6.83 1.83; Ni -3.48 2.67 5.58; Si -0.15 6.47 -3.21; Si -0.13 -1.45 7.12; Si -0.15 2.36 -6.95; Si 1.54 -3.38 6.39; Ni 1.51 -4.92 -5.38; Ni -0.14 -4.88 5.62; Si -1.82 -3.37 6.39; Ni 4.89 -1.17 5.54; Ni -1.83 -4.93 -5.36; Si 1.53 4.90 -5.60; Si 4.88 1.10 5.76; Si -1.83 4.91 -5.58; Ni -5.16 -1.17 5.54; Si 1.53 4.19 6.38; Ni -0.16 0.16 -7.80; Si -5.15 1.09 5.77; Si -1.81 4.19 6.38; Si -0.15 -2.12 -7.58; Si 4.86 0.43 -6.20; Si -0.14 1.65 7.73; Si 3.21 -1.44 7.11; Si 3.20 2.36 -6.95; Si -3.49 -1.44 7.11; Ni 1.54 0.07 7.91; Ni -1.81 0.06 7.87; Si -5.16 0.43 -6.21; Si -3.49 2.37 -6.94; Ni -0.14 -7.13 4.21; Ni 3.21 0.15 -7.80; Si 3.20 -2.10 -7.55; Ni -0.15 6.49 -5.45; Si 3.20 1.65 7.72; Ni -3.49 0.16 -7.78; Si -3.50 -2.10 -7.55; Si -3.48 1.66 7.71; Si -0.16 -5.20 -6.95; Ni 1.53 -3.69 -7.74; Ni -1.83 -3.70 -7.71; Ni -0.14 -3.65 7.95; Ni 1.53 3.87 -7.74; Ni -1.82 3.87 -7.70; Ni -0.14 3.91 7.95; Ni 4.88 0.07 7.87; Si -0.15 5.45 -7.56; Ni 3.22 -3.64 7.95; Ni 1.53 -1.49 -9.11; Si -0.13 6.11 7.11; Ni -1.83 -1.46 -9.12; Ni 3.21 3.92 7.95; Ni -5.15 0.07 7.91; Ni -0.14 -1.43 9.38; Ni -0.14 2.36 -9.22; Si 1.53 0.80 -9.36; Si -1.82 0.80 -9.42; Ni 1.53 2.28 9.27; Si -0.14 -5.91 7.73; Ni -1.81 2.31 9.28; Ni 3.20 -1.43 9.38; Ni 3.19 2.36 -9.22; Si 1.53 -2.99 9.52; Ni -3.49 -1.43 9.38; Ni -3.50 2.36 -9.22; Ni 6.54 0.16 -7.79; Si -1.82 -2.99 9.58; Si -1.82 0.11 10.09; Si 1.53 0.08 10.22; Ni 4.87 -1.45 -9.11; Ni -5.16 -1.49 -9.11; Ni -0.14 -5.20 -9.22; Si 4.87 0.80 -9.42; Si 1.53 4.57 9.53; Si -5.16 0.80 -9.36; Si -1.82 -3.66 -9.93; Si -1.81 4.57 9.58; Ni 1.53 -5.28 9.27; Ni -1.82 -5.24 9.28; Si -0.14 -1.76 -10.66; Si 1.53 -3.70 -10.05; Si -1.82 3.90 -9.93; Si 1.53 3.86 -10.05; Si -0.14 2.01 10.83; Ni -0.14 6.13 9.38; Si 4.87 0.11 10.09; Si 3.20 -1.77 -10.66; Si -3.50 -1.77 -10.66; Si -5.16 0.08 10.22; Ni 1.53 -0.25 -11.34; Si 3.20 2.01 10.83; Si -0.15 1.31 -11.43; Si -3.49 2.01 10.82; Ni -1.82 -0.29 -11.47; Ni -0.27 -0.15 11.71; Si -0.15 -2.47 11.59; Si 3.21 1.31 -11.43; Si -3.48 1.31 -11.43; Ni -0.27 3.63 -11.55; Ni 1.53 3.53 11.50; Si -0.14 5.80 -10.66; Si -0.14 -5.54 10.82; Ni 3.33 -0.15 11.71; Ni -3.36 -0.15 11.71; Ni -0.27 -3.93 -11.55; Si 3.21 -2.47 11.59; Ni -1.82 3.49 11.63; Ni 1.53 -4.03 11.50; Si -3.48 -2.47 11.59; Ni -1.82 -4.07 11.63; Ni -5.16 -0.25 -11.34; Ni 4.87 -0.29 -11.47; Ni 3.33 3.63 -11.55; Ni -3.36 3.63 -11.55; Si -0.15 5.09 11.59; Ni 0.12 -1.68 -12.90; Si -0.15 -6.25 -11.43; Si 1.53 0.18 13.11; Ni 0.12 2.10 13.07; Ni 2.94 -1.68 -12.90; Si -1.82 0.84 13.20; Ni 6.42 -0.15 11.71; Si -1.82 -2.94 -13.04; Si 1.53 -3.60 -12.95; Ni -3.75 -1.68 -12.90; Ni 2.94 2.10 13.07; Si 1.53 3.96 -12.95; Ni -3.75 2.10 13.07; Si -1.82 4.62 -13.04; Si -5.16 0.18 13.11; Si 4.87 0.84 13.20; Ni 0.12 -5.46 13.07; Ni 0.12 5.88 -12.90"}, "run_times": ["relaxations with the learned potential PET-MAD, which propose the guest's sites, 3 runs (96 to 224 atoms): 84 to 739 s each on 16 vCPUs (AMD EPYC, Intel Xeon).", "r²SCAN relaxation, 2 runs (96 atoms): 98 to 166 s each on 8 vCPUs (AMD EPYC).", "r²SCAN single point, with a search for lower electronic states, in the DFT code, 2 runs (96 atoms): 336 to 509 s each on 8 vCPUs (AMD EPYC).", "PBEsol stresses of the perfect crystal, for its lattice, in the DFT code (8 atoms): 54 s on 16 vCPUs (AMD EPYC).", "PBEsol single point, with a search for lower electronic states, in the DFT code, 2 runs (96 atoms): 244 to 282 s each on 8 vCPUs (AMD EPYC).", "RPBE stresses of the perfect crystal, for its lattice, in the DFT code (8 atoms): 49 s on 16 vCPUs (AMD EPYC).", "RPBE single point, with a search for lower electronic states, in the DFT code, 2 runs (96 atoms): 251 to 263 s each on 8 vCPUs (AMD EPYC).", "r²SCAN relaxation, 17 runs (224 atoms): 11 to 27 s each on one H200.", "r²SCAN relaxation, 10 runs (224 atoms): 155 to 524 s each on 16 vCPUs (AMD EPYC, Intel Xeon).", "r²SCAN single point, with a search for lower electronic states, in the DFT code, 11 runs (224 atoms): 47 to 81 s each on one H200.", "PBEsol single point, with a search for lower electronic states, in the DFT code, 5 runs (224 atoms): 27 to 46 s each on one H200.", "RPBE single point, with a search for lower electronic states, in the DFT code, 5 runs (224 atoms): 28 to 44 s each on one H200.", "r²SCAN relaxation (224 atoms): 20 s on one H100."]}